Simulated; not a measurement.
{"subject": "Diffusion of one Mn adatom on monolayer WSe₂ under 1.5% of biaxial tension", "series": ["Adatoms on monolayer WSe₂ under 1.5% of biaxial tension, in which the adatom changes", "Mn adatoms on monolayer WSe₂, under strain, in which the biaxial strain changes"], "substrate": "The cell has W₁₆Se₃₂ and one adatom, in 13.40 × 13.40 Å at 60°, and is 18.8 Å high. The sheet is free-standing, with no atom held, and its unstrained r²SCAN+rVV10 lattice constant is 3.299 Å. The clean slab was relaxed in each semilocal method, also from one random shake, which found nothing lower by over 0.02 eV.", "method": {"r²SCAN+rVV10": "Plane-wave PAW in the DFT code, with a cutoff of 510 eV (the middle of a smooth one), 2 × 2 k-points centred on Γ, Gaussian smearing of 0.01 eV extrapolated to zero, and a dipole correction. Spin is collinear, with a free moment. Each site and saddle is converged to 0.03 eV/Å on DFT's own forces, and each saddle's DFT curvature along its path is negative or nearly zero, unless a doubt says otherwise. Forces had an SCF tolerance of 1e-6 eV an atom, which is looser than the default. Each energy had the default, and the program's search for lower electronic states.", "rev-vdW-DF2": "Converged in the same way at its own lattice constant (+0.2%), with a cutoff of 420 eV. Its points began at r²SCAN+rVV10's, and it had no search of its own for other sites or paths.", "PBEsol": "Converged in the same way at its own lattice constant (-0.9%), with a cutoff of 420 eV. Its points began at r²SCAN+rVV10's, and it had no search of its own for other sites or paths.", "HSE06+D3(BJ)": "Single points on r²SCAN+rVV10's structures, at 420 eV, with the search for lower electronic states. D3 has its published weights, under which its coefficients can jump along a path, so the barriers are HSE06's without it. Only each route's highest saddle was repeated.", "search": "The learned potential PET-OMat-S v1.0.0, corrected to this case's 27 r²SCAN+rVV10 points, proposed the structures. From 7 unlike places it found 2 sites and traced 2 paths between sites. Exchange with the surface's atoms isn't covered. Every energy here is DFT's, but which sites a saddle joins, and the stability of each point in other directions, rest on that corrected potential.", "left_out": "The energies have no zero-point or thermal part, and no spin–orbit coupling. The cell is neutral, and the surface has no defects but those named."}, "known_errors": ["Against 87 measured barriers on flat faces, mostly of metals, r²SCAN+rVV10's median error is 26% (0.08 eV), more often too high than too low, which misses our mark of 20%. Between cases that share an adatom or a substrate and differ by over 0.1 eV, it has the right order in 169 of 186 pairs, with a mean error of 47% of the mean difference. The measurements have errors too, and those of different laboratories sometimes differ severalfold. Only 9 of them aren't on metals (Ge(001), Si(001), TiO2(110), graphene), and there the median error is 31% (0.09 eV), or 26% in PBEsol.", "Against 26 measured adsorption energies of metal atoms, nearly all on metals, r²SCAN+rVV10's median error is 26% (0.53 eV; always guessing the measured median gives 15%), and it binds too strongly in 21. That misses our mark of 10%.", "A harder search from other starts, begun on another potential, was made for 10 random cases of this sort. It changed 1 of 8 barriers by over 0.03 eV (+0.03 eV), and 1 more had a value in only one of the searches. Rearranged structures are only met by chance, and it met one over 0.1 eV below the usual search's lowest in none of those cases. In one its lowest site was 0.4 eV (15%) higher.", "In 5 random cases on sheets, a wider cell changed barriers by a mean of 0.01 eV (2% of their mean size) and at most 0.02 eV, and adsorption energies by a mean of 0.03 eV (1% of their mean size) and at most 0.08 eV. In 1 case the larger cell gave no barrier."], "meanings": "An adsorption energy is from the clean slab and the free atom, and is negative where the atom binds. A barrier for hopping is the highest saddle on the lowest route that was found from the adatom's lowest site to a copy of it, less that site's energy. A structure counts as rearranged, and not as a site, if an atom of the slab has left its place, or if the adatom lies over 2 Å below where it would touch the slab from above (by covalent radii).", "energies_eV": {"barrier for hopping, in the easiest direction": {"r²SCAN+rVV10": 0.174, "HSE06": 0.002}, "adsorption energy": {"r²SCAN+rVV10": -0.587, "HSE06+D3(BJ)": -0.471}}, "agreement_between_methods": ["The barrier for hopping spans 0.275 eV among these 4 methods, or 197% of their mean size.", "The adsorption energy spans 0.355 eV among these 4 methods, or 60% of their mean size.", "They agree on the sign of each energy that more than one of them gives."], "rates_per_second": {"about": "At 25, 100, 250 and 400 °C, for crossing one copy of that saddle from the site that its barrier counts from, by transition-state theory with no tunnelling or recrossing. Every method takes r²SCAN+rVV10's prefactors, which treat the adatom alone, on a held slab, as a quantum harmonic oscillator. The prefactors haven't been checked against measurements, and an error of 0.1 eV in a barrier changes a rate 49-fold at 25 °C and 5.6-fold at 400 °C.", "hopping, in the easiest direction": {"prefactor": "6.8e12, 6.7e12, 6.7e12, 6.7e12 (from vibrations of 3.4, 3.5 and 3.5 THz at the site, and 2.4 and 2.7 THz across the saddle)", "note": "The barrier is under 3 kT from 25 °C in HSE06, and from 250 °C in rev-vdW-DF2, and from 400 °C in r²SCAN+rVV10. The motion is then no longer by separate hops, and the rate is only a scale.", "r²SCAN+rVV10": "7.8e9, 3.0e10, 1.4e11, 3.3e11", "rev-vdW-DF2": "1.1e11, 2.6e11, 6.5e11, 1.1e12", "PBEsol": "1.4e8, 1.2e9, 1.4e10, 5.6e10", "HSE06": "6.3e12, 6.3e12, 6.4e12, 6.4e12", "fastest_over_slowest": "4.5e4, 5.2e3, 4.5e2, 1.1e2"}}, "routes_in_r²SCAN+rVV10": {"barrier for hopping, in the easiest direction": "Routes of this height span the whole plane. On the corrected potential one of them has 2 moves, of 2.0 and 2.0 Å, and advances by (1.7, 2.9) Å."}, "sites_and_saddles_in_r²SCAN+rVV10": {"lowest site": {"place": "the site above W", "nearest_neighbours_A": "3 Se at 2.63, 1 W at 3.30", "height_over_the_clean_slab's_outermost_atom_A": 1.72, "most_displaced_atom_of_the_slab": "Se, by 0.08 Å", "adatom's_Bader_charge_e": 0.63, "adatom's_Hirshfeld_moment_muB": 5.24, "cell's_moment_muB": 5.0, "highest_filled_and_lowest_empty_level_at_the_sampled_k_points_from_the_vacuum_eV": {"r²SCAN+rVV10": [-3.68, -3.56], "HSE06+D3(BJ)": [-3.77, -3.34]}, "atoms_around_the_adatom_A": "Mn 0.00 0.00 0.00; Se 1.74 1.00 -1.69; Se 0.00 -2.01 -1.69; Se -1.74 1.00 -1.69; W 0.00 0.00 -3.30; Se 3.37 -1.95 -1.71; Se 0.00 3.90 -1.71; Se -3.38 -1.95 -1.71"}, "saddle of the hop": {"energy_over_the_lowest_site_eV": 0.174, "place": "0.8 Å from a hexagon's centre", "nearest_neighbours_A": "1 Se at 2.75, 1 Se at 2.76", "height_over_the_clean_slab's_outermost_atom_A": 2.18, "most_displaced_atom_of_the_slab": "Se, by 0.04 Å", "adatom's_Bader_charge_e": 0.48, "adatom's_Hirshfeld_moment_muB": 5.24, "cell's_moment_muB": 5.0, "highest_filled_and_lowest_empty_level_at_the_sampled_k_points_from_the_vacuum_eV": {"r²SCAN+rVV10": [-3.81, -3.51], "HSE06+D3(BJ)": [-3.98, -3.39]}, "adatom's_rough_share_of_the_motion_along_the_path": 0.97, "atoms_around_the_adatom_A": "Mn 0.00 0.00 0.00; Se 0.69 1.54 -2.17; Se -1.00 -1.38 -2.17; Se 2.33 -1.36 -2.15; Se -2.68 1.54 -2.17; W -1.00 0.57 -3.81"}, "other site 1": {"energy_over_the_lowest_site_eV": 0.126, "place": "a hexagon's centre", "nearest_neighbours_A": "3 Se at 2.82", "height_over_the_clean_slab's_outermost_atom_A": 2.09, "most_displaced_atom_of_the_slab": "Se, by 0.03 Å", "adatom's_Bader_charge_e": 0.56, "adatom's_Hirshfeld_moment_muB": 5.28, "cell's_moment_muB": 5.0, "highest_filled_and_lowest_empty_level_at_the_sampled_k_points_from_the_vacuum_eV": {"r²SCAN+rVV10": [-3.73, -3.47]}, "atoms_around_the_adatom_A": "Mn 0.00 0.00 0.00; Se -1.67 -0.96 -2.06; Se 1.67 -0.96 -2.06; Se 0.00 1.93 -2.06; W 0.00 -1.93 -3.72; W -1.67 0.97 -3.72; W 1.67 0.97 -3.72"}}, "clean_surface": {"band_edges_on_a_Γ_centred_3x3_mesh_from_the_vacuum_eV": {"r²SCAN+rVV10": [-5.41, -3.9], "HSE06+D3(BJ)": [-5.54, -3.71]}, "the_same_at_the_k_points_of_the_adatom's_runs,_which_can_miss_the_edges": {"r²SCAN+rVV10": [-5.55, -3.66], "HSE06+D3(BJ)": [-5.73, -3.45]}}, "free_atom": {"moment_muB": {"r²SCAN+rVV10": 5.0, "rev-vdW-DF2": 5.0, "PBEsol": 5.0, "HSE06+D3(BJ)": 5.0}}, "run_times": ["r²SCAN+rVV10 scan of a sheet's lattice constant in the DFT code (3 atoms): 15 s on 8 vCPUs (AMD EPYC).", "r²SCAN+rVV10 relaxation of a clean slab (48 atoms): 191 s on 16 vCPUs (AMD EPYC).", "search for sites and paths on the learned potential PET-OMat-S v1.0.0 (49 atoms): 35 s on 8 vCPUs (Intel Xeon).", "r²SCAN+rVV10 single points that steer the search in the DFT code, 6 runs (49 atoms): 13 to 27 s each on one H100.", "search for sites and paths on the learned potential PET-OMat-S v1.0.0, corrected to the DFT points so far, 4 runs (49 atoms): 62 to 167 s each on 8 vCPUs (Intel Xeon).", "r²SCAN+rVV10 points that settle a minimum, and its search for lower states, in the DFT code, 2 runs (49 atoms): 39 to 70 s each on one H100.", "r²SCAN+rVV10 points that settle a saddle, and its search for lower states, in the DFT code (49 atoms): 48 s on one H100.", "r²SCAN+rVV10 single point of a clean slab, with the search for lower states, in the DFT code (48 atoms): 21 s on one H100.", "r²SCAN+rVV10 states of a free atom in the DFT code (1 atoms): 39 s on 8 vCPUs (AMD EPYC).", "r²SCAN+rVV10 single point of a clean slab, for its band edges, in the DFT code (48 atoms): 9 s on one H200.", "r²SCAN+rVV10 single points for the adatom's vibrations in the DFT code, 2 runs (49 atoms): 36 to 38 s each on one H100.", "rev-vdW-DF2 scan of a sheet's lattice constant in the DFT code (3 atoms): 22 s on 8 vCPUs (AMD EPYC).", "rev-vdW-DF2 relaxation of a clean slab, 2 runs (48 atoms): 12 to 68 s each on 16 vCPUs (AMD EPYC).", "rev-vdW-DF2 single point of a clean slab, with the search for lower states, in the DFT code (48 atoms): 46 s on 16 vCPUs (AMD EPYC).", "rev-vdW-DF2 states of a free atom in the DFT code (1 atoms): 22 s on 8 vCPUs (AMD EPYC).", "rev-vdW-DF2 points that settle a minimum, and its search for lower states, in the DFT code, 2 runs (49 atoms): 24 to 46 s each on one H100.", "rev-vdW-DF2 points that settle a saddle, and its search for lower states, in the DFT code (49 atoms): 45 s on one H100.", "PBEsol scan of a sheet's lattice constant in the DFT code (3 atoms): 18 s on 8 vCPUs (AMD EPYC).", "PBEsol relaxation of a clean slab, 2 runs (48 atoms): 9 to 96 s each on 16 vCPUs (AMD EPYC).", "PBEsol single point of a clean slab, with the search for lower states, in the DFT code (48 atoms): 49 s on 16 vCPUs (AMD EPYC).", "PBEsol states of a free atom in the DFT code (1 atoms): 10 s on 8 vCPUs (AMD EPYC).", "PBEsol points that settle a minimum, and its search for lower states, in the DFT code, 2 runs (49 atoms): 36 to 97 s each on one H100.", "PBEsol points that settle a saddle, and its search for lower states, in the DFT code (49 atoms): 70 s on one H100.", "HSE06+D3(BJ) single point of a clean slab, with the search for lower states, in the DFT code (48 atoms): 47 s on one H200.", "HSE06+D3(BJ) states of a free atom in the DFT code (1 atoms): 39 s on 8 vCPUs (Intel Xeon).", "HSE06+D3(BJ) single point of a clean slab, for its band edges, in the DFT code (48 atoms): 10 s on one H200.", "HSE06+D3(BJ) single points, with the search for lower states, in the DFT code (49 atoms): 99 s on one H100."]}